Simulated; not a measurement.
{"formula": "BaHfRuO6", "space_group": "P312", "property": "Mössbauer parameters", "of": {"nucleus": "99Ru"}, "method": {"name": "r²SCAN", "program": "dft", "known_error": "In our tests its isomer shifts missed 11 measured ones by 0.06 mm/s on average, of a range of 1.9."}, "notes": ["The parameters are for atoms at rest. Velocities are for the γ ray of 89.4 keV. The coupling is eQVzz, for the excited level's tabulated quadrupole moment Q of +231 mb (Stone, IAEA, INDC(NDS)-0833, 2021).", "The hyperfine field rests on the calculated magnetic order, leaves out its orbital and dipolar parts, which can be as large, and isn't given as a value. In our tests on two oxides, with parallel spins, it was 0.9 and 2.9 times the measured one.", "The isomer shift is against Ru metal, from the density at the nucleus by a straight line that is fitted to the measured shifts of 11 sites. Four of those are complex ions, which we calculated in salts of our own choice. We haven't compared this nucleus's calculated couplings with measured ones.", "Spin–orbit coupling is left out, which can move the gradients at and beside Hf. In our tests it moved some heavy elements' by next to nothing, and Bi's in Bi₂Se₃ by over half.", "The gradients are those of the magnetic state, whose order, uneven filling of the orbitals or slight distortion can give a site a gradient or an asymmetry that the structure's symmetry forbids.", "The gradient at Ru depends on how its open d shell is filled, which spin–orbit coupling, left out here, can change. In our tests on four salts of Fe with nearly degenerate d orbitals, the splittings were mostly 1.6 to 3 times too large.", "The remaining notes are on the crystal's structure and ground state.", "The magnetic orders were compared without spin–orbit coupling, which is strong on Ru, and can change which is lowest.", "r²SCAN can choose the wrong magnetic order, or give one to a crystal that really has none."], "caution": "The crystal's structure or ground state is in some doubt; see the notes after the results.", "structure": {"cell": {"a": 5.355, "c": 5.682}, "sites": [["Ba", "1a", 0, 0, 0], ["Hf", "1d", "1/3", "2/3", 0.5], ["Ru", "1f", "2/3", "1/3", 0.5], ["O", "6l", 0.3998, 0.0212, 0.6957]], "relaxed_in": "r²SCAN", "starting_structure": "a calculated one from the Alexandria database"}, "values": {"sites": {"Ru": {"isomer_shift_mm_per_s": 0.28, "quadrupole_coupling_mm_per_s": -0.98, "Vzz_1e21_V_per_m2": -12.7, "asymmetry": 0.07, "Vzz_axis": "at 72° to its shortest bond (to O)", "contact_hyperfine_field_T": null}}}, "ground_state": {"method": "r²SCAN", "program": "dft", "energy_above_hull_meV_per_atom": 115, "magnetic_order": "ferromagnetic", "kind_of_order_is_decided_in_this_method": false}, "notes_on_the_results": {"notes": ["At Ru the calculation gives a contact hyperfine field of −34.8 T, counted as positive along the crystal's net spin moment.", "By Löwdin's projections, Ru's d orbitals hold 5.87 electrons, and dxy + dx²−y² − (dxz + dyz)/2 − dz² is −0.24, with z along the axis of Vzz. These counts move charge from anions to cations, so they compare only between sites with like neighbours, and to about 0.03 electron. A positive imbalance makes Vzz more positive, but uneven p orbitals, which aren't counted, often outweigh it.", "The remaining notes are on the crystal's structure and ground state.", "The magnetic order is undecided, since the lowest states are too close to rank with confidence.", "A distortion to a lower symmetry strains the crystal by up to 1.4% and shifts atoms by up to 0.04 Å, which is averaged out in the structure that is given.", "Without a U, the gap in r²SCAN of a compound with moments on an open d shell can be several times too narrow."]}, "run_times": {"this_property": ["r²SCAN single point with electric field gradients, 2 runs (9 atoms, spin-polarised): 99 s (1,440 k-points) and 3.3 min (2,700 k-points) on 16 vCPUs (AMD EPYC).", "r²SCAN single point (9 atoms, 672 k-points, spin-polarised): 83 s on 16 vCPUs (AMD EPYC).", "Together these used 1.7 vCPU-hours."]}}